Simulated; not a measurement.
{"formula": "Ca4InGa3", "space_group": "Pmm2", "property": "relaxed structure and formation energy", "method": {"name": "r²SCAN", "program": "dft", "known_error": "On alloys and other crystals with few anions or none in our tests, it missed measured formation enthalpies by 0.05 eV per atom and volumes by 1.5% on average. Its competing phases and elements may have used any of our builds. Put on one zero, their energies agreed within 0.13 meV per atom in nine of ten, but about one magnetic run in fifty ended in another state."}, "notes": ["A learned potential took the relaxation's first steps, and DFT finished it. No distortion of lower symmetry was looked for, except any that an order of spins or orbitals brings, so the crystal may be unstable against one.", "The hull is built from a list of measured and predicted phases of these elements, in the same method. Most of those were relaxed by a learned potential and then loosely by DFT, which in a few left the potential's cell as it was.", "The states at the Fermi level are averaged over about 0.1 eV.", "A label such as Ca1 counts that element's sites, in the structure's order.", "The formation energy is relative to fcc Ca, tetragonal In and α-Ga.", "Our list of phases has no other structure of this formula, so none was compared."], "structure": {"cell": {"a": 4.118, "b": 4.488, "c": 11.626}, "sites": [["Ca", "1a", 0, 0, 0], ["Ca", "1b", 0, 0.5, 0.2817], ["Ca", "1c", 0.5, 0, 0.4859], ["Ca", "1d", 0.5, 0.5, 0.7903], ["In", "1a", 0, 0, 0.7069], ["Ga", "1b", 0, 0.5, 0.5632], ["Ga", "1c", 0.5, 0, 0.2067], ["Ga", "1d", 0.5, 0.5, 0.073]], "relaxed_in": "r²SCAN", "before_relaxation": {"source": "a calculated one from the Alexandria database", "space_group": "Pmm2", "cell": {"a": 4.153, "b": 4.525, "c": 11.641}, "sites": [["Ca", "1a", 0, 0, 0], ["Ca", "1b", 0, 0.5, 0.283], ["Ca", "1c", 0.5, 0, 0.4859], ["Ca", "1d", 0.5, 0.5, 0.7917], ["In", "1a", 0, 0, 0.7084], ["Ga", "1b", 0, 0.5, 0.563], ["Ga", "1c", 0.5, 0, 0.2073], ["Ga", "1d", 0.5, 0.5, 0.073]]}}, "values": {"formation_energy_eV_per_atom": -0.53, "energy_above_hull_meV_per_atom": 18, "cohesive_energy_eV_per_atom": 2.94, "band_gap_eV": 0.0, "states_at_fermi_level_per_eV_per_atom": 0.42, "unenhanced_sommerfeld_coefficient_mJ_per_K2_per_mol_of_atoms": 0.98, "density_g_per_cm3": 3.74, "volume_Å3_per_atom": 26.86, "magnetic_order": "none", "dimensions_of_bonding": 3, "is_polar": true, "nearest_neighbours_Å": {"Ga–Ga": 2.73, "In–Ga": 2.8, "Ca–Ga": 3.16, "Ca–In": 3.2}, "neighbours": {"Ca1": "6 Ga at 3.16 Å, 1 In at 3.41 Å and 6 Ca (4 at 3.90 and 2 at 3.97 Å)", "Ca2": "7 Ga (4 at 3.17, 2 at 3.18 and 1 at 3.27 Å) and 6 Ca (4 at 3.86 and 2 at 3.97 Å)", "Ca3": "5 Ga (4 at 3.18 and 1 at 3.25 Å), 2 In at 3.29 Å and 4 Ca at 3.86 Å", "Ca4": "4 In at 3.20 Å, 3 Ga (1 at 3.29 and 2 at 3.35 Å) and 4 Ca at 3.90 Å", "In": "2 Ga at 2.80 Å (107° apart) and 7 Ca (4 at 3.20, 2 at 3.29 and 1 at 3.41 Å)", "Ga1": "2 In at 2.80 Å (107° apart) and 7 Ca (4 at 3.18, 1 at 3.27 and 2 at 3.35 Å)", "Ga2 and Ga3": "2 Ga at 2.73 Å (111° apart) and 7 Ca at 3.16 to 3.29 Å"}, "lowest_mixture_of_other_formulas": [{"formula": "CaGa", "space_group": "Cmcm", "share_of_atoms": 0.75, "formation_energy_eV_per_atom": -0.534, "structure_is_from": "the Materials Project"}, {"formula": "CaIn", "space_group": "I4/mmm", "share_of_atoms": 0.25, "formation_energy_eV_per_atom": -0.586, "structure_is_from": "the Materials Project"}], "energy_above_that_mixture_meV_per_atom": 18}, "notes_on_the_results": {"notes": ["No lower state came from starting with parallel or opposed spins."]}, "run_times": {"relaxation_and_ground_state": ["The learned potential PET-MAD, first guess at the structure, which DFT may not use (8 atoms): 10 s on 4 vCPUs (Intel Xeon).", "r²SCAN single point, 9 runs (8 atoms): from 20 s (192 k-points, light settings) to 38 s (168 k-points, spin-polarised, light settings) on 4 vCPUs (AMD EPYC), summing to 4.5 min.", "r²SCAN single point, 2 runs (16 atoms, 96 k-points, spin-polarised, light settings): 18 to 28 s each on 16 vCPUs (AMD EPYC).", "r²SCAN relaxation (8 atoms, 196 k-points, 8 steps): 16 s on 16 vCPUs (AMD EPYC).", "r²SCAN single point with band energies (8 atoms, 200 k-points, bands at 207 k-points): 19 s on 16 vCPUs (AMD EPYC).", "Together these used 40 vCPU-minutes."]}}